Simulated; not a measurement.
{"formula": "SrCuN", "space_group": "Pnma", "property": "electric field gradients and quadrupole couplings", "method": {"name": "r²SCAN", "program": "dft", "known_error": "In our tests on 74 crystals, 83 quadrupole couplings of various elements lay typically 10% from the measured ones, and within 25% four times in five, though small ones can be far off."}, "notes": ["The gradients are for atoms at rest. Vzz is the tensor's principal value of largest size. A coupling is the size of eQVzz/h, for the isotope's tabulated quadrupole moment Q (Stone, IAEA, INDC(NDS)-0833, 2021). A site's number counts its element's sites in the structure's order."], "caution": "The crystal's structure or ground state is in some doubt; see the notes after the results.", "values": {"sites": {"Sr1": {"Vzz_1e21_V_per_m2": 5.42, "asymmetry": 0.37, "isotope": "87Sr", "quadrupole_coupling_size_MHz": 40.0, "highest_NQR_line_MHz": 6.59}, "Sr2": {"Vzz_1e21_V_per_m2": -6.79, "asymmetry": 0.5, "isotope": "87Sr", "quadrupole_coupling_size_MHz": 50.1, "highest_NQR_line_MHz": 8.17}, "Cu1": {"Vzz_1e21_V_per_m2": -10.3, "asymmetry": 0.13, "Vzz_axis": "towards a neighbouring N", "isotope": "63Cu", "quadrupole_coupling_size_MHz": 54.8, "highest_NQR_line_MHz": 27.5}, "Cu2": {"Vzz_1e21_V_per_m2": -10.8, "asymmetry": 0.12, "Vzz_axis": "towards a neighbouring N", "isotope": "63Cu", "quadrupole_coupling_size_MHz": 57.2, "highest_NQR_line_MHz": 28.7}, "N1": {"Vzz_1e21_V_per_m2": -2.72, "asymmetry": 0.07, "isotope": "14N", "quadrupole_coupling_size_MHz": 1.34, "highest_NQR_line_MHz": 1.03}, "N2": {"Vzz_1e21_V_per_m2": 3.01, "asymmetry": 0.5, "isotope": "14N", "quadrupole_coupling_size_MHz": 1.49, "highest_NQR_line_MHz": 1.3}}}, "structure": {"cell": {"a": 9.035, "b": 13.188, "c": 5.362}, "sites": [["Sr", "4c", 0.0199, 0.25, 0.0032], ["Sr", "8d", 0.1613, 0.5863, 0.5169], ["Cu", "4a", 0, 0, 0], ["Cu", "8d", 0.176, 0.1572, 0.5166], ["N", "4c", 0.2557, 0.25, 0.2878], ["N", "8d", 0.0868, 0.0803, 0.7611]], "relaxed_in": "r²SCAN", "starting_structure": "a measured one from the Crystallography Open Database"}, "ground_state": {"method": "r²SCAN", "program": "dft", "energy_above_hull_meV_per_atom": 0, "magnetic_order": "none"}, "notes_on_the_results": {"notes": ["By Löwdin's projections, Cu1's d orbitals hold 9.57 electrons, and dxy + dx²−y² − (dxz + dyz)/2 − dz² is +0.29, with z along the axis of Vzz; Cu2's d orbitals hold 9.59 electrons, and dxy + dx²−y² − (dxz + dyz)/2 − dz² is +0.28, with z along the axis of Vzz. These counts move charge from anions to cations, so they compare only between sites with like neighbours, and to about 0.03 electron. A positive imbalance makes Vzz more positive, but uneven p orbitals, which aren't counted, often outweigh it.", "The remaining notes are on the crystal's structure and ground state.", "In r²SCAN, a gap as narrow as this crystal's is often half the real one, or less."]}, "run_times": {"this_property": ["r²SCAN single point with electric field gradients (36 atoms, 60 k-points): 25 s on 16 vCPUs (AMD EPYC).", "r²SCAN single point (36 atoms, 60 k-points): 33 s on 16 vCPUs (AMD EPYC).", "Together these used 15 vCPU-minutes."]}}